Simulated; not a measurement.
{"formula": "BaMnO3", "space_group": "P6_3/mmc", "property": "the gap and the moments in a hybrid functional", "method": {"name": "a hybrid functional, starting from the crystal as relaxed in r²SCAN+U (U = 1.7 eV on Mn)", "program": "dft", "settings": {"hybrid": "r2SCANh"}, "run_in": "r²SCANh", "as_run": ["The DFT code calculated the crystal as relaxed in r²SCAN+U, with no atom moved and in its magnetic order, in r²SCANh, which has 10% exact exchange at every range, with the rest of exchange and correlation from r²SCAN."], "in_general": "Bands and any moments are made self-consistent in the hybrid from the ground state's magnetic order, with atoms held and without spin–orbit coupling. The less a crystal screens, the more exact exchange it needs. In our tests against 125 nonmagnetic solids' measured gaps, HSE06 was mostly nearer where PBE0 gave under 5 eV, which averaged 0.5 too wide. PBE0 was nearer above. Beyond 6.5 eV both fell short. The DFT code gives the levels and the moments, and our own scripts find the band edges among them."}, "notes": ["The DFT code calculated the crystal as relaxed in r²SCAN+U, with no atom moved and in its magnetic order, in r²SCANh, which has 10% exact exchange at every range, with the rest of exchange and correlation from r²SCAN."], "values": {"band_gap_by_r²SCANh_in_eV": 3.61}, "structure": {"cell": {"a": 5.715, "c": 4.842}, "sites": [["Ba", "2c", "1/3", "2/3", 0.25], ["Mn", "2a", 0, 0, 0], ["O", "6h", 0.8517, 0.7034, 0.25]], "relaxed_in": "r²SCAN+U (U = 1.7 eV on Mn)", "starting_structure": "a calculated one from the Materials Project"}, "notes_on_the_results": {"notes": ["Band gap (r²SCANh): 3.61 eV, direct. That is in the zone of the magnetic cell, which is twice as large as the crystal's primitive cell and folds its bands. r²SCAN+U's own gap is 2.75 eV, and direct.", "Moments in r²SCANh: Mn 2.52 (2.54 before) μB, with a net moment of 0.00 μB per formula unit."]}, "run_times": {"this_calculation": ["r²SCANh single point (20 atoms, 32 k-points, spin-polarised): 33 s on 16 vCPUs (AMD EPYC)."]}}